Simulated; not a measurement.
{"formula": "SnIrSe", "space_group": "P2_1/c", "property": "band gap under pressure", "method": {"name": "r²SCAN, from cells of slightly less and more volume with the shape and atoms relaxed, at 0 K", "program": "dft", "known_error": "In our tests of r²SCAN on nine mostly stiff crystals without moments, the gap's dE/d ln V was on average 1.0 eV from the measured one and its dE/dP 7 meV per GPa, though a soft crystal's error per GPa can be many times that."}, "notes": ["The slopes leave out spin–orbit coupling, which can change them."], "caution": "Some of these results are doubtful; see the notes after them.", "structure": {"cell": {"a": 6.439, "b": 6.377, "c": 6.473, "beta": 113.08}, "sites": [["Sn", "4e", 0.142, 0.1392, 0.3804], ["Ir", "4e", 0.2891, 0.5062, 0.3026], ["Se", "4e", 0.3486, 0.6306, 0.6852]], "relaxed_in": "r²SCAN", "starting_structure": "a calculated one from the Alexandria database"}, "values": {"gap_slope_with_pressure_meV_per_GPa": 4.8, "gap_slope_with_log_volume_eV": -0.63, "least_direct_gap_slope_with_log_volume_eV": null, "hydrostatic_bulk_modulus_GPa": 131}, "ground_state": {"method": "r²SCAN", "program": "dft", "energy_above_hull_meV_per_atom": 11, "band_gap_eV": 0.55, "band_gap_with_spin_orbit_eV": 0.55, "magnetic_order": "none"}, "notes_on_the_results": {"notes": ["With 2% less and more volume (steps of 0.02 in ln V), and the shape and atoms relaxed, the pressure changes by +2.76 and −2.49 GPa, which is a bulk modulus of 131 GPa. Each 1% of volume changes a by 0.35%, b by 0.29% and c by 0.36%, and the angles too.", "The r²SCAN gap changes by +13 meV when squeezed and by −12 meV when stretched, so dE/d ln V is −0.63 eV and dE/dP is 4.8 meV per GPa.", "The least direct gap changes by +29 meV when squeezed and by −52 meV when stretched. Those make no single slope. The squeezed side alone gives a dE/d ln V of −1.44 eV and the stretched side −2.58, and neither counts as a result.", "A slope of under 1 eV in the volume is within the method's error, so even its sign is unsure.", "The remaining notes are on the crystal's structure and ground state.", "At its size, the gap in r²SCAN is typically 20 to 40% too narrow, by our tests, and can be under half the real one."]}, "run_times": {"this_property": ["r²SCAN relaxation in a fixed cell, 7 runs (12 atoms, 168 k-points): from 12 s (3 steps) to 21 s (4 steps) on 16 vCPUs (AMD EPYC), summing to 2.0 min.", "r²SCAN single point with band energies, 3 runs (12 atoms, 96 k-points, bands at 61 k-points): 9 to 11 s each on 16 vCPUs (AMD EPYC), summing to 31 s.", "Together these used 40 vCPU-minutes."]}}